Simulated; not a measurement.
{"formula": "LiCrZrS4", "space_group": "Imma", "property": "band gap", "method": {"name": "HSE06, without phonons or spin–orbit coupling", "program": "dft", "known_error": "In our tests on 44 magnetic insulators of 3d metals, HSE06 missed the measured gap, mostly an edge of absorption, by 0.7 eV on average, and was usually too wide."}, "notes": ["Whether the gap is direct is judged in the zone of the magnetic cell, which is twice as large as the crystal's primitive cell and folds its bands.", "HSE06 can open a false gap in a magnetic chalcogenide, pnictide or intermetallic compound of V, Cr, Fe, Co or Ni that is really a metal, or make a real gap far too wide: in one of our tests three times the measured one.", "The remaining notes are on the crystal's structure and ground state.", "r²SCAN can choose the wrong magnetic order, or give one to a crystal that really has none."], "structure": {"cell": {"a": 7.263, "b": 7.448, "c": 10.242}, "sites": [["Li", "4e", 0, 0.25, 0.6342], ["Cr", "4c", 0.25, 0.25, 0.25], ["Zr", "4a", 0, 0, 0], ["S", "8h", 0, 0.0304, 0.2489], ["S", "8i", 0.2427, 0.25, 0.0106]], "relaxed_in": "r²SCAN", "starting_structure": "a calculated one, made by putting other elements into a structure from the Materials Project or the Crystallography Open Database and relaxing it with the learned potential PET-OMat"}, "values": {"band_gap_eV": 1.91, "gap_type": "direct", "least_direct_gap_eV": 1.91}, "ground_state": {"method": "r²SCAN", "program": "dft", "energy_above_hull_meV_per_atom": 11, "band_gap_eV": 1.39, "magnetic_order": "antiferromagnetic"}, "run_times": {"this_property": ["HSE06 single point with band energies (28 atoms, 18 k-points, bands at 7 k-points, spin-polarised): 40 s on 16 vCPUs (AMD EPYC)."]}}